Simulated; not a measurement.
{"formula": "Zr2Fe21B6", "space_group": "Fm-3m", "property": "orbital make-up of the electronic states", "method": {"name": "r²SCAN, with Löwdin's projections of the states", "program": "our DFT code", "known_error": "In our tests on 61 crystals, our DFT code and VASP agreed within 0.05 eV on a centre and 1 point on a share nine times in ten, but another choice of orbitals often changes a share by 10 to 60% of itself, and typically moves a centre by 0.1 eV, or by 0.3 for an early metal's d and 0.7 for a metal's p."}, "notes": ["Our DFT code projects the states on free atoms' orbitals, made orthogonal by Löwdin's method, and our own script averages over energy, so counts and shares are approximate.", "A shell's centre is the mean energy of the middle 80% of its filled states, over all its element's atoms, and its marks are the means around their 10% and 90% points. Its count includes its share of the bonds, so a formally empty shell has one too.", "Energies are from the Fermi level, and states are counted down to −12 eV, or −17 for Zr 4d and B 2p. A shell may have gaps between its marks, so its centre is a mean and needn't be a level. Weight in a distant band can pull a mark far out, and the centre too.", "Densities of states are of both spins, and are converged to about 5%, except beside narrow peaks and in dips. Those at the Fermi level are averaged over about 0.1 eV, so beside a steep edge they take in its tail.", "The rest of the states lies in shells that aren't named, such as most elements' outer s, or in no orbital, as between the atoms. Most metals' empty p shells aren't projected on, so their neighbours' counts and shares take in part of that weight.", "The remaining notes are on the crystal's structure and ground state.", "r²SCAN puts the magnetic metals Cr, Fe and Co too low in energy beside many of their compounds, so one that has been made can seem unstable, most of all where that element is among its competing phases.", "r²SCAN can give a metal moments that are too large, or that the real one lacks, and can choose the wrong order."], "values": {"filled_shells": {"Zr 4d": {"electrons_per_atom": 3.2, "centre_eV": -2.63, "lower_mark_eV": -5.0, "upper_mark_eV": -0.8}, "Fe 3d": {"electrons_per_atom": 6.7, "centre_eV": -2.82, "lower_mark_eV": -4.9, "upper_mark_eV": -1.0}, "B 2p": {"electrons_per_atom": 3.0, "centre_eV": -4.29, "lower_mark_eV": -6.4, "upper_mark_eV": -1.4}}, "states_at_the_fermi_level_per_eV_per_atom": 0.52, "mean_states_per_eV_per_atom_in_ranges_from_the_fermi_level": {"−1.5 to 0 eV": 0.75, "−0.3 to 0 eV": 0.51, "0 to 0.3 eV": 0.58, "0 to 1.5 eV": 0.75}, "shares_at_the_fermi_level_percent": {"Fe 3d": 79, "B 2p": 5, "Zr 4d": 4, "the rest": 12}, "states_at_the_fermi_level_per_eV_per_atom_of_its_element": {"Zr 4d": 0.27, "Fe 3d": 0.57, "B 2p": 0.14}}, "structure": {"cell": {"a": 10.825}, "sites": [["Zr", "8c", 0.25, 0.25, 0.25], ["Fe", "4a", 0, 0, 0], ["Fe", "32f", 0.3874, 0.3874, 0.3874], ["Fe", "48h", 0, 0.1721, 0.1721], ["B", "24e", 0.2717, 0, 0]], "relaxed_in": "r²SCAN", "starting_structure": "a calculated one from the Alexandria database"}, "ground_state": {"method": "r²SCAN", "program": "our DFT code", "energy_above_hull_meV_per_atom": 91, "magnetic_order": "ferrimagnetic"}, "notes_on_the_results": {"notes": ["Within 1.5 eV of the Fermi level the density of states, per eV and atom and averaged over about 0.1 eV, is highest (1.33) at +1.25 eV. Within 1.5 eV of the Fermi level it is lowest (0.40) at +0.85 eV."]}, "run_times": {"this_property": ["Our DFT code, r²SCAN single point with density of states (29 atoms, 6×6×6 k-mesh, 11×11×11 k-mesh for the density of states, spin-polarised): 2.5 min on 16 vCPUs (Intel Xeon)."]}}